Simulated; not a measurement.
{"formula": "In2CrTeO8", "space_group": "Cmmm", "property": "refractive index and optical absorption", "method": {"name": "r²SCAN by independent particles, moved to HSE06's gap, without excitons, local fields, phonons or spin–orbit coupling", "program": "dft", "known_error": "We have no test on magnets, and in our tests on 54 other crystals with direct gaps over 1.2 eV, it missed the refractive index measured below the gap by 3% on average."}, "notes": ["The onsets share the error of HSE06's gap. In our tests on 44 magnetic insulators of 3d metals, HSE06 missed the measured gap, mostly an edge of absorption, by 0.7 eV on average, and was usually too wide.", "The remaining notes are on the crystal's structure and ground state.", "r²SCAN can choose the wrong magnetic order, or give one to a crystal that really has none."], "caution": "Some of these results are doubtful; see the notes after them.", "structure": {"cell": {"a": 6.569, "b": 6.861, "c": 6.245}, "sites": [["In", "4k", 0, 0, 0.2448], ["Cr", "2b", 0.5, 0, 0], ["Te", "2c", 0.5, 0, 0.5], ["O", "4g", 0.2216, 0, 0], ["O", "4h", 0.2103, 0, 0.5], ["O", "8n", 0, 0.3207, 0.2566]], "relaxed_in": "r²SCAN", "starting_structure": "a calculated one from the Alexandria database"}, "values": {"refractive_index_at_long_wavelengths": 2.1, "electronic_permittivity": 4.39, "refractive_index_at_589_nm": 2.18, "refractive_index_at_589_nm_by_polarisation": {"along a": 2.35, "along b": 1.97, "along c": 2.19}, "birefringence_at_long_wavelengths": 0.299, "birefringence_at_589_nm": 0.377, "abbe_number": null, "onset_of_direct_absorption_at_1_per_μm_eV": 3.3, "onset_above_band_gap_eV": 0.85, "onset_of_direct_absorption_at_10_per_μm_eV": 3.56, "direct_absorption_at_589_nm_per_μm": 0, "efficiency_of_an_ideal_solar_cell_0.5_μm_thick_by_direct_absorption_percent": 2.5}, "ground_state": {"method": "r²SCAN", "program": "dft", "energy_above_hull_meV_per_atom": 92, "magnetic_order": "antiferromagnetic"}, "notes_on_the_results": {"notes": ["Every transition is moved up by 1.77 eV, which makes the least direct gap 2.47 eV, as in HSE06. That is also its band gap, to within 0.02 eV.", "The transition across r²SCAN's least direct gap is forbidden or nearly so: its Kane energy 2|p|²/m is under 0.01 eV. The first transition at that point whose mean Kane energy is 1 eV or more lies 2.36 eV higher.", "Direct absorption that is under 1 per μm, but can still matter in a thick piece, begins at the least direct gap of 2.47 eV.", "Some polarisation reaches 1 per μm at 3.19 eV, and at 3.52 eV all of them do, a spread of 0.33 eV. By axis, it is first reached at 3.19 eV along a, 3.50 eV along b and 3.44 eV along c.", "Up to 9 eV, the mean ε₂, smoothed by 0.1 eV, has peaks of 3.3 at 3.7 eV, 4.5 at 6.6 eV and 3.9 at 7.6 eV.", "The mean index rises by 0.0739 from 656 to 486 nm, for an Abbe number of 15.9, which doesn't count, since the crystal absorbs at or near those wavelengths.", "Sunlight (AM1.5G) offers 6.8 mA/cm² above the band gap of 2.46 eV, of which a film 500 nm thick on a mirror, with no reflection at its front, absorbs 1.3. With only the radiative loss of a perfect absorber with that gap, a film's efficiency would be 2.5%. That is as uncertain as the absorption near the edge.", "The shift exceeds the gap that it corrects, so the strength of the absorption near the edge is uncertain. Where that absorption is strong, the index is uncertain too, even at long wavelengths. In a magnet one shift for all transitions is crude, and those within an ion's own shell, which colour many such crystals, are missing. If p, d or f levels of Te form a band edge, spin–orbit coupling mixes them, which can brighten a weak or forbidden transition, though not one that parity forbids, and can shrink the spread between polarisations.", "The order of its spins splits polarisations that the given structure makes alike, so the spread of the onsets is unsure, and the birefringence may owe something to that order.", "The remaining notes are on the crystal's structure and ground state.", "Without a U, the gap in r²SCAN of a compound with moments on an open d shell can be several times too narrow."]}, "run_times": {"this_property": ["HSE06 single point with band energies (24 atoms, 30 k-points, bands at 4 k-points, spin-polarised): 61 s on 16 vCPUs (AMD EPYC).", "r²SCAN single point with independent-particle optics, 2 runs (24 atoms, 128 k-points, spin-polarised): 35 s (1 k-point for the optics, 40 empty bands) and 11 min (75 empty bands, k·p interpolation between the k-points) on 16 vCPUs (AMD EPYC).", "Together these used 3.3 vCPU-hours."]}}